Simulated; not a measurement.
{"material": "amorphous Sb₅₄Ge₇Te₂₅Se₁₄", "nominal_atomic_percent": {"Ge": 7.0, "Sb": 54.0, "Se": 14.0, "Te": 25.0}, "how_its_cells_were_made": "A learned potential (a NEP) cooled 6 melts of about 100 atoms (starting temperature 1200 K) at 0.7 to 6.3 K/ps, under 0.3 GPa, and another, PET-MAD, annealed them. VASP, in r²SCAN+rVV10 without spin, then relaxed each glass's atoms and volume at 0 K. The melts were cooled under a load, which was chosen to bring six trial glasses near their measured densities. So fast a quench leaves more disorder than a real glass has, and the composition may really crystallise or unmix.", "cell": "Number 2 of 6. One cell's values scatter about the glass's.", "atoms_in_the_cell": {"Ge": 7, "Sb": 54, "Se": 14, "Te": 25}, "structure": {"method": "A learned potential's quench, last relaxed in r²SCAN+rVV10 by our DFT code.", "cubic_cell_side_angstrom": 14.843, "positions_angstrom": {"Ge": [[9.32, 11.31, 1.3], [13.53, 14.31, 8.12], [11.65, 11.82, 12.89], [6.9, 11.37, 1.85], [13.56, 6.95, 2.72], [12.02, 5.54, 5.95], [10.61, 14.22, 12.88]], "Sb": [[1.64, 1.45, 5.08], [5.3, 0.37, 3.3], [3.76, 3.94, 2.63], [6.84, 4.68, 14.01], [7.18, 2.83, 10.27], [12.56, 10.3, 6.78], [6.44, 11.45, 9.14], [14.13, 1.38, 11.59], [8.89, 3.03, 12.66], [6.57, 10.51, 12.93], [5.99, 8.89, 2.25], [3.82, 7.53, 9.71], [1.76, 5.34, 4.24], [12.01, 2.01, 7.25], [14.19, 14.43, 1.02], [6.38, 8.83, 10.36], [14.21, 10.25, 9.14], [1.99, 7.1, 11.96], [6.4, 5.61, 4.98], [11.28, 2.44, 3.51], [1.94, 9.26, 5.43], [10.58, 13.47, 4.22], [1.83, 1.89, 2.14], [12.53, 4.74, 14.36], [4.84, 8.65, 14.32], [2.63, 3.0, 13.84], [0.91, 9.7, 12.63], [4.97, 1.27, 11.34], [8.57, 7.07, 13.73], [9.92, 2.7, 0.93], [9.81, 4.7, 4.68], [3.53, 14.54, 1.11], [1.31, 10.55, 1.79], [3.3, 3.61, 11.01], [14.49, 6.25, 10.32], [1.52, 13.54, 10.37], [3.39, 13.99, 5.1], [2.36, 10.78, 10.4], [9.68, 8.91, 9.98], [7.07, 7.04, 7.5], [10.12, 6.43, 1.19], [8.26, 0.32, 1.07], [9.6, 8.51, 7.04], [12.24, 8.44, 0.88], [14.64, 11.33, 5.05], [9.24, 2.96, 6.86], [10.74, 14.8, 10.2], [9.08, 5.11, 8.79], [8.66, 7.92, 3.17], [14.01, 3.78, 6.25], [2.98, 10.86, 14.32], [3.65, 2.47, 7.03], [5.96, 9.26, 5.72], [0.97, 4.39, 8.5]], "Se": [[1.46, 13.13, 2.41], [13.79, 13.15, 10.44], [13.6, 7.07, 13.93], [9.87, 10.43, 14.01], [8.31, 14.79, 13.3], [10.32, 13.52, 1.35], [5.95, 12.55, 0.1], [3.33, 10.28, 3.4], [1.08, 7.5, 2.87], [12.62, 7.59, 4.83], [9.3, 0.86, 4.41], [4.56, 0.05, 7.3], [11.41, 6.27, 8.18], [0.87, 1.93, 9.39]], "Te": [[13.75, 4.38, 2.26], [12.17, 1.13, 14.1], [0.86, 12.99, 7.06], [0.21, 7.78, 7.94], [6.18, 2.94, 5.83], [3.26, 5.42, 0.28], [14.72, 3.96, 12.66], [13.2, 14.5, 3.82], [10.55, 10.04, 3.24], [1.47, 14.68, 13.01], [5.35, 5.57, 11.2], [11.42, 12.85, 7.19], [5.29, 1.69, 14.15], [3.79, 6.55, 5.84], [6.81, 12.89, 3.95], [11.61, 2.67, 10.01], [7.49, 3.97, 1.84], [10.3, 5.54, 12.07], [8.14, 0.31, 9.29], [4.66, 12.2, 11.59], [9.05, 11.65, 10.34], [13.37, 11.86, 0.2], [8.1, 10.92, 6.57], [12.37, 9.11, 10.96], [3.92, 10.71, 7.04]]}}, "density": {"method": "The volume that VASP's r²SCAN+rVV10 gave after the learned potential's quench.", "known_error": "It was about 4% under the measured density in 32 chalcogenide glasses and films.", "g_per_cm3": 5.78}, "thermal_conductivity": {"method": "Calculated by the harmonic theory of Allen and Feldman, in r²SCAN+rVV10 without spin, by our plane-wave PAW DFT code. That relaxed the cell's atoms again at its volume, to 0.003 eV/Å, and found its force constants by perturbation theory, at 300 eV and Γ. They were interpolated to 4×4×4 wavevectors. The long-ranged forces of the Born charges are left out in this cell, where the filled and empty levels at that k-point, which may be a defect's, lie within 0.5 eV, and the levels there are smeared by 0.05 eV. A mode's diffusivity sums its couplings to the others by the heat flux, and we gave that sum's delta function a Gaussian's standard deviation of 0.29 meV, which is four spacings of the lower half of the modes. The modes have Bose–Einstein statistics, and the structure is frozen at every temperature. Anharmonicity, the long free paths of sound waves, any electrons' heat and a film's interfaces are left out.", "known_error": "It usually reads low, and it failed its check on changes. For about 35 chalcogenide glasses and films at room temperature, it gave a median of about 0.75 of the measured value, and 0.6 to 1.15 for eight in ten. Most bulk selenides read about 0.7, as did Ge₂Sb₂Te₅, the best-measured film, while one laboratory's films and two Te-rich glasses mostly read high. It followed the changes among bulk Ge–Ga–Se glasses, but among like tellurides it did worse than assuming none. Other temperatures are unchecked, and many such glasses soften or crystallise below 600 K.", "at_300_k_w_per_m_k": 0.159, "along_x_y_and_z_at_300_k_w_per_m_k": [0.167, 0.16, 0.151], "by_temperature_w_per_m_k": {"100 K": 0.149, "150 K": 0.155, "200 K": 0.157, "250 K": 0.158, "300 K": 0.159, "400 K": 0.16, "500 K": 0.16, "600 K": 0.16}}, "notes_on_the_results": {"remarks": ["4 of the 6 melts showed Bragg peaks at first, and ended amorphous only when cooled again, faster."]}, "run_times": ["r²SCAN+rVV10 relaxation, perturbation theory and Allen–Feldman sums in our DFT code (100 atoms): 2,780 s on 16 vCPUs (AMD EPYC)."]}